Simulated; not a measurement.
{"formula": "Rb2FeIF6", "space_group": "I4/mmm", "property": "relaxed structure and formation energy", "method": {"name": "r²SCAN+U (U = 2.5 eV on Fe)", "program": "dft", "known_error": "On oxides and halides with a U in our tests, it missed measured formation enthalpies by 0.03 eV per atom and volumes by 1% on average. Its competing phases and elements may have used any of our builds. Put on one zero, their energies agreed within 0.13 meV per atom in nine of ten, but about one magnetic run in fifty ended in another state."}, "notes": ["A learned potential took the relaxation's first steps, and DFT finished it. No distortion of lower symmetry was looked for, except any that an order of spins or orbitals brings, so the crystal may be unstable against one.", "The values with spin–orbit coupling rest on a further run, with no atom moved and the spins started along c. All the others leave it out.", "The hull is built from a list of measured and predicted phases of these elements, in the same method. Most of those were relaxed by a learned potential and then loosely by DFT, which in a few left the potential's cell as it was.", "The energies of the metals with a U, and of O₂, F₂ and Cl₂, each have a shift that is fitted to measured formation enthalpies.", "In our tests on fluorides of Cr and Co, the method favoured the metal's higher valence by about 0.2 eV per metal atom, which bears on the energy above the hull.", "A label such as F1 counts that element's sites, in the structure's order.", "The formation energy is relative to bcc Rb, Fe's fitted energy, solid I₂ and F₂'s fitted energy.", "Our list of phases has no other structure of this formula, so none was compared.", "Its gap is called direct or indirect in the zone of the magnetic cell, which is twice as large as the crystal's primitive cell and folds its bands.", "In our tests on five chlorides and bromides, the gap in r²SCAN with a U was up to 1.5 eV too narrow. We have tested no fluoride, whose gap may be several eV too narrow.", "r²SCAN+U can choose the wrong magnetic order, or give one to a crystal that really has none."], "values": {"formation_energy_eV_per_atom": -2.365, "energy_above_hull_meV_per_atom": 173, "band_gap_eV": 2.15, "gap_is_direct": false, "least_direct_gap_eV": 2.2, "density_g_per_cm3": 3.73, "volume_Å3_per_atom": 20.8, "magnetic_order": "antiferromagnetic", "kind_of_order_is_decided_in_this_method": true, "net_moment_μB_per_formula_unit": 0.0, "formation_energy_with_spin_orbit_eV_per_atom": -2.369, "band_gap_with_spin_orbit_eV": 2.05, "dimensions_of_bonding": 3, "is_polar": false, "nearest_neighbours_Å": {"Fe–F": 1.89, "I–F": 2.11, "Rb–F": 3.31}, "neighbours": {"Rb": "12 F (8 at 3.31 and 4 at 3.55 Å) [distorted RbF₁₂ cuboctahedron]", "Fe": "6 F (4 at 1.89 and 2 at 2.02 Å) [FeF₆ octahedron]", "I": "2 F at 2.11 Å (180° apart)", "F1": "1 Fe at 2.02 Å, 1 I at 2.11 Å (Fe–F–I 180°) and 4 Rb at 3.55 Å", "F2": "1 Fe at 1.89 Å and 4 Rb at 3.31 Å"}, "lowest_mixture_of_other_formulas": [{"formula": "Rb2FeF5", "space_group": "Pnma", "share_of_atoms": 0.8, "formation_energy_eV_per_atom": -2.917, "structure_is_from": "the Materials Project"}, {"formula": "IF5", "space_group": "C2/c", "share_of_atoms": 0.12, "formation_energy_eV_per_atom": -1.703, "structure_is_from": "the Materials Project"}, {"formula": "I2", "share_of_atoms": 0.08}], "energy_above_that_mixture_meV_per_atom": 173}, "structure": {"cell": {"a": 7.097, "c": 8.258}, "sites": [["Rb", "4d", 0, 0.5, 0.25], ["Fe", "2a", 0, 0, 0], ["I", "2b", 0, 0, 0.5], ["F", "4e", 0, 0, 0.2445], ["F", "8h", 0.1887, 0.1887, 0]], "relaxed_in": "r²SCAN+U (U = 2.5 eV on Fe)", "before_relaxation": {"source": "a calculated one from the Alexandria database", "space_group": "I4/mmm", "cell": {"a": 7.189, "c": 8.368}, "sites": [["Rb", "4d", 0, 0.5, 0.25], ["Fe", "2a", 0, 0, 0], ["I", "2b", 0, 0, 0.5], ["F", "4e", 0, 0, 0.2459], ["F", "8h", 0.1883, 0.1883, 0]]}}, "notes_on_the_results": {"notes": ["Occupations of the d shells' natural orbitals, out of 1 for each spin, with U = 2.5 eV on Fe: Fe, majority 0.99 × 4, 0.98 and minority 0.25, 0.16, 0.10, 0.08 × 2."]}, "run_times": {"relaxation_and_ground_state": ["The learned potential PET-OMat, first guess at the structure, which DFT may not use (10 atoms): 10 s on 4 vCPUs (Intel Xeon).", "r²SCAN+U single point, 7 runs: from 8 s (10 atoms, 75 k-points, light settings) to 36 s (20 atoms, 32 k-points, spin-polarised, light settings) on 4 vCPUs (Intel Xeon), summing to 2.1 min.", "r²SCAN+U single point (20 atoms, 32 k-points, spin-polarised, light settings): 8 s on 16 vCPUs (AMD EPYC).", "r²SCAN+U relaxation (10 atoms, 75 k-points, spin-polarised, 6 steps): 27 s on 4 vCPUs (Intel Xeon).", "r²SCAN+U relaxation, 3 runs (spin-polarised): from 9 s (10 atoms, 192 k-points, 2 steps) to 25 s (20 atoms, 108 k-points, 4 steps) on 16 vCPUs, summing to 44 s.", "r²SCAN+U single point with band energies, 3 runs (20 atoms, spin-polarised): from 15 s (108 k-points, bands at 44 k-points) to 18 s (108 k-points, bands at 41 k-points) on 16 vCPUs, summing to 50 s.", "r²SCAN+U+SOC single point with band energies (20 atoms, 18 k-points, bands at 11 k-points): 41 s on 16 vCPUs (Intel Xeon).", "Together these used 49 vCPU-minutes."]}}